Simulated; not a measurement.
{"formula": "Pb7Bi4Se13", "space_group": "C2/m", "property": "relaxed structure and ground state", "method": {"name": "r²SCAN", "program": "dft", "spin_orbit_shift_from": {"band gap": "r²SCAN+SOC", "formation energy": "r²SCAN+SOC"}, "in_general": "The crystal is relaxed with density functional theory in a plane-wave PAW code, using r²SCAN, a meta-GGA functional, with spin. DFT starts from a learned potential's guess (PET-MAD or PET-OMat) where that lies near the starting structure, and from the starting structure too where the guess goes far. A few collinear magnetic orders are tried wherever a moment survives, and the relaxation keeps the starting symmetry unless such an order lowers it. All this is at 0 K, for perfectly ordered crystals, without zero-point energy, spin–orbit coupling, a Hubbard U or long-range dispersion forces.", "caveats": ["The real crystal has Pb and Bi partly mixed. This is an ordered model of it."]}, "caution": "Some of these results are doubtful; see the notes after them.", "structure": {"cell": {"a": 14.183, "b": 4.256, "c": 23.895, "beta": 96.77}, "sites": [["Pb", "2a", 0, 0, 0], ["Pb", "4i", 0.1456, 0, 0.5422], ["Pb", "4i", 0.2582, 0, 0.2861], ["Pb", "4i", 0.4785, 0, 0.1621], ["Bi", "4i", 0.2569, 0, 0.9138], ["Bi", "4i", 0.4398, 0, 0.6233], ["Se", "2d", 0, 0.5, 0.5], ["Se", "4i", 0.0762, 0, 0.6509], ["Se", "4i", 0.1214, 0, 0.1166], ["Se", "4i", 0.1513, 0, 0.8085], ["Se", "4i", 0.2091, 0, 0.4077], ["Se", "4i", 0.368, 0, 0.0409], ["Se", "4i", 0.3838, 0, 0.7307]], "relaxed_in": "r²SCAN", "starting_structure": "a calculated one from the Materials Project", "before_relaxation": {"space_group": "C2/m", "cell": {"a": 14.303, "b": 4.3, "c": 23.938, "beta": 97.31}, "sites": [["Pb", "2a", 0, 0, 0], ["Pb", "4i", 0.1465, 0, 0.542], ["Pb", "4i", 0.2673, 0, 0.2819], ["Pb", "4i", 0.4892, 0, 0.1632], ["Bi", "4i", 0.2515, 0, 0.9133], ["Bi", "4i", 0.4385, 0, 0.6227], ["Se", "2d", 0, 0.5, 0.5], ["Se", "4i", 0.0767, 0, 0.6525], ["Se", "4i", 0.1264, 0, 0.1182], ["Se", "4i", 0.1423, 0, 0.8068], ["Se", "4i", 0.2078, 0, 0.4104], ["Se", "4i", 0.3684, 0, 0.0399], ["Se", "4i", 0.3769, 0, 0.7303]]}}, "values": {"volume_Å3_per_atom": 29.84, "density_g_per_cm3": 7.68, "formation_energy_eV_per_atom": -0.568, "cohesive_energy_eV_per_atom": 3.14, "band_gap_eV": 0.88, "least_direct_gap_eV": 0.88, "formation_energy_with_spin_orbit_eV_per_atom": -0.462, "band_gap_with_spin_orbit_eV": 0.29, "magnetic_order": "none"}, "notes_on_the_results": {"notes": ["Relaxed Pb₇Bi₄Se₁₃: space group C2/m, 24 atoms in the primitive cell, 29.84 Å³ per atom, 7.68 g/cm³", "Neighbours: Pb1 and Pb4 have 6 Se at 2.95 to 3.22 Å [PbSe₆ octahedron, angles 83 to 99°]. Pb2 has 6 Se at 2.88 to 3.44 Å. Pb3 has 7 Se at 2.92 to 3.46 Å. Bi1 and Bi2 have 6 Se at 2.77 to 3.25 Å [BiSe₆ octahedron, uneven bonds, angles 85 to 95°]. Se1 has 4 Pb at 3.05 Å and 2 Bi at 3.16 Å. Se2 has 3 Pb (1 at 2.88 and 2 at 3.39 Å) and 2 Bi at 2.90 Å. Se3 has 2 Bi at 2.89 Å and 3 Pb (1 at 3.10 and 2 at 3.22 Å). Se4 has 1 Bi at 2.77 Å and 4 Pb (2 at 2.95 and 2 at 3.46 Å). Se5 has 2 Bi at 3.03 Å and 4 Pb (1 at 3.07, 2 at 3.10 and 1 at 3.44 Å). Se6 has 3 Bi (2 at 3.05 and 1 at 3.25 Å) and 3 Pb (2 at 3.07 and 1 at 3.13 Å). Se7 has 1 Bi at 2.77 Å and 3 Pb (2 at 2.92 and 1 at 3.03 Å).", "DFT ends in this structure both from the starting structure and from a learned potential's guess.", "Formation energy: −0.568 eV per atom, from fcc Pb (space group Fm-3m), rhombohedral Bi (space group R-3m) and trigonal Se (space group P3_121).", "Magnetism: no moments survive from a start with parallel spins.", "Band gap (r²SCAN): 0.88 eV, direct, at the zone-boundary point k = (1, 0, −0.5). Here k is in the reciprocal axes of the conventional cell.", "Band gap in r²SCAN, with spin–orbit coupling: 0.29 eV, against 0.88 eV without it. The edges weren't searched for, so the gap with it may be narrower. With it the gap is direct, or nearly so. The gaps alone don't show whether the coupling has inverted the bands.", "In r²SCAN the coupling raises the formation energy by 0.106 eV per atom, to −0.462."], "on_the_method": {"caveats": ["The edges weren't searched for, so the gap with spin–orbit coupling may be narrower. With it the gap is direct, or nearly so."]}}, "run_times": {"this_calculation": ["The learned potential PET-MAD, first guess at the structure, which DFT may not use (24 atoms): 15 s on 4 vCPUs (AMD EPYC).", "r²SCAN single point, 3 runs (24 atoms): from 28 s (24 k-points) to 55 s (20 k-points, spin-polarised) on 4 vCPUs, summing to 2.1 min.", "r²SCAN single point (24 atoms, 60 k-points): 22 s on 16 vCPUs (Intel Xeon).", "r²SCAN relaxation (24 atoms, 40 k-points, 8 steps): 45 s on 16 vCPUs (Intel Xeon).", "r²SCAN relaxation (24 atoms, 20 k-points, 7 steps): 1.8 min on 4 vCPUs (Intel Xeon Platinum 8259CL).", "r²SCAN single point with band energies, 3 runs (24 atoms, 40 k-points): from 28 s (bands at 22 k-points) to 56 s (bands at 99 k-points) on 16 vCPUs (Intel Xeon), summing to 2.0 min.", "r²SCAN+SOC single point with band energies (24 atoms, 24 k-points, bands at 10 k-points): 38 s on 16 vCPUs (AMD EPYC).", "Together these used 76 vCPU-minutes."]}}